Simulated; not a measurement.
{"formula": "CuIn3P2S2", "space_group": "P-4m2", "property": "Pockels effect", "method": {"name": "r²SCAN perturbation theory for χ⁽²⁾, the Raman tensors, the Born charges and the vibrations at Γ, in a clamped cell at 0 K and at low optical frequency", "program": "The DFT code, with our own scripts for combining those by Veithen, Gonze and Ghosez's formula", "known_error": "The error of these figures isn't known, since our tests against measurement counted no such run."}, "notes": ["Copper's filled 3d levels lie too high in r²SCAN, which often makes the gap far too narrow, so the electrons' response may be several times too large.", "The remaining notes are on the crystal's structure and ground state.", "r²SCAN puts Cu's and Ag's filled d levels too high, so such a compound's gap is typically 0.6 to 1.1 eV too narrow, and can close."], "caution": "Some of these results are doubtful; see the notes after them.", "structure": {"cell": {"a": 4.082, "c": 11.261}, "sites": [["Cu", "1a", 0, 0, 0], ["In", "1d", 0, 0, 0.5], ["In", "2f", 0.5, 0.5, 0.2325], ["P", "2g", 0, 0.5, 0.3658], ["S", "2g", 0, 0.5, 0.8981]], "relaxed_in": "r²SCAN", "starting_structure": "a calculated one, made by putting other elements into a structure from the Materials Project or the Crystallography Open Database and relaxing it with the learned potential PET-OMat"}, "values": {"largest_r_pm_per_V": null, "largest_n3r_pm_per_V": null, "largest_n3r_over_the_permittivity_along_the_field_pm_per_V": null}, "ground_state": {"method": "r²SCAN", "program": "dft", "energy_above_hull_meV_per_atom": 15, "magnetic_order": "none"}, "notes_on_the_results": {"notes": ["This run failed a check, so its figures are only in these notes, as calculated, and aren't given as values. In r²SCAN the gap is only 0.29 eV, under our limit of 0.3 eV, below which a response of third order may be far off. In r²SCAN the least direct gap is only 0.29 eV, under our limit of 0.7 eV, below which a response of third order depends strongly on the gap, and may not be converged. In r²SCAN the least direct gap is only 0.29 eV, under our limit of 0.3 eV, below which the response to a field may not be converged.", "The electrons' response keeps r²SCAN's own gap, which is about 0.3 eV on its k-mesh, though a mesh can miss the band edges. The cell is clamped, as above its acoustic resonances, so the part that a piezoelectric strain adds is left out.", "r in pm/V, with its electrons' and its ions' parts in brackets, and x, y and z along a, b and c: r₅₁ = −2.97 (−2.34, −0.63), r₁₃ = −2.05 (−2.49, +0.45), and symmetry gives the rest.", "The largest coefficient for any polarisation of the light and direction of the field is 3.16 pm/V, for light polarised at θ = 49° from z and φ = 0° from x, and a field at θ = 68° from z and φ = 0° from x. The clamped permittivity along that field is 13.2.", "Of that coefficient, taken as positive, the electrons give +2.67 pm/V and the ions +0.49. The ions' largest parts come from the vibrations at 215 cm⁻¹ (+2.01 pm/V, with its kinetic energy 78% on S and 19% on Cu) and 286 cm⁻¹ (−1.09 pm/V, with 72% on S, 15% on In and 12% on P).", "The electrons' refractive index n at low frequency is 3.117 for light polarised across c and 3.219 along it. A field E changes the refractive index n by −n³rE/2.", "The product n³r reaches 100 pm/V, for about the same light and field as r.", "The ratio of n³r to the clamped permittivity along the field reaches 7.56 pm/V, for about the same light and field as r."]}, "run_times": {"this_property": ["r²SCAN DFPT Raman tensors and χ⁽²⁾ with their ground state (8 atoms, 72 k-points, 2,592-point k-mesh for the density and further k-points of its own for the field's response): 8.3 min on 16 vCPUs (AMD EPYC).", "r²SCAN DFPT Γ-point phonons, permittivity and Born charges with their ground state (8 atoms, 196 k-points, 2,304-point k-mesh for the density and further k-points of its own for the field's response): 58 s on 16 vCPUs (AMD EPYC).", "Together these used 2.5 vCPU-hours."]}}